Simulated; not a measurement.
{"formula": "YSeCl", "space_group": "Pmmn", "property": "one free layer's structure and bands, and the energy to peel it off the crystal", "method": {"name": "r²SCAN+rVV10, with HSE06 for the gap that is marked so", "program": "dft", "known_error": "In our tests its exfoliation energies lay within the wide scatter of measurements for three crystals and 35% under the one measurement for a fourth, the gaps of 11 monolayers were on average a fifth narrower than tunnelling spectra give on a substrate (which itself narrows them), and the ionisation energies of three dichalcogenides were within 0.15 eV of the usual values on a substrate, so that with the narrow gaps their affinities came out 0.4 to 0.6 eV too large, while wide-gap BN's ionisation energy was 1.5 eV too small. Those tests were all without HSE06."}, "notes": ["Here k is in the reciprocal vectors of the layer's cell.", "The layer's values leave out spin–orbit coupling.", "The shortest contact between the crystal's layers is Se–Cl.", "The layer was relaxed with about 14 Å of vacuum between its images, keeping its symmetry, and wasn't tested for distortions or unstable vibrations. Its cell is converged to about 0.3% by its stress, with any steps made between relaxations in fixed cells.", "The space group and the ground state are the bulk crystal's, as are the sizes of the errors in the later notes, though their warnings about the method hold for the layer too.", "The remaining notes are on the crystal's structure and ground state.", "The gap in r²SCAN+rVV10 is typically 20 to 30% too narrow, by our tests."], "caution": "Some of these results are doubtful; see the notes after them.", "structure": {"free_layer": {"layer_group_in_its_standard_setting": "pmmn", "cell": {"a": 4.032, "b": 5.625, "gamma": 90.0}, "columns": ["element", "x", "y", "height_Å"], "atoms": [["Y", 0.75, 0.75, -1.17], ["Y", 0.25, 0.25, 1.17], ["Se", 0.75, 0.25, -0.87], ["Se", 0.25, 0.75, 0.87], ["Cl", 0.25, 0.75, -2.899], ["Cl", 0.75, 0.25, 2.899]], "relaxed_in": "r²SCAN+rVV10"}, "bulk_crystal": {"origin_choice": 2, "cell": {"a": 4.042, "b": 5.61, "c": 7.55}, "sites": [["Y", "2a", 0.25, 0.25, 0.1571], ["Se", "2b", 0.25, 0.75, 0.1121], ["Cl", "2b", 0.25, 0.75, 0.6137]], "relaxed_in": "r²SCAN+rVV10", "starting_structure": "a calculated one, made by putting other elements into a structure from the Materials Project or the Crystallography Open Database and relaxing it with the learned potential PET-OMat"}}, "values": {"exfoliation_energy_meV_per_Å2": 13.6, "exfoliation_energy_meV_per_atom": 51, "layer_band_gap_eV": 2.77, "layer_gap_is_direct": false, "layer_least_direct_gap_eV": 2.91, "layer_valence_top_at": "Γ", "layer_conduction_bottom_at": "a point near k = (0.45, 0.06)", "layer_band_gap_hse06_eV": 3.27, "layer_ionisation_energy_eV": 6.6, "layer_electron_affinity_eV": 3.82, "layer_magnetic_order": "none", "layer_thickness_between_outermost_nuclei_Å": 5.8, "layer_strain_when_freed_percent": {"least": -0.2, "greatest": 0.3}, "layer_spacing_in_the_crystal_Å": 7.55, "shortest_contact_between_layers_Å": 3.79}, "ground_state": {"method": "r²SCAN+rVV10", "program": "dft", "energy_above_hull_meV_per_atom": 11, "magnetic_order": "none"}, "notes_on_the_results": {"notes": ["Where the edges lie is less sure than the gap, since other valleys may come close.", "In HSE06, by the DFT code, at the same positions and without spin–orbit coupling, the layer's gap is 3.27 eV, indirect by 0.17 eV. The crystal's gap in HSE06 is 3.17 eV.", "The remaining notes are on the crystal's structure and ground state.", "Learned potentials relaxed some other structures of this formula and put them higher, and DFT didn't calculate them, so one may still be lower."]}, "run_times": {"this_property": ["r²SCAN+rVV10 single point, 9 runs (6 atoms): from 6 s (24 k-points, cell with vacuum) to 15 s (96 k-points) on 4 vCPUs (Intel Xeon), summing to 85 s.", "r²SCAN+rVV10 relaxation in a fixed cell, 4 runs (6 atoms, 24 k-points, cell with vacuum): from 11 s (4 steps) to 14 s (5 steps) on 4 vCPUs (Intel Xeon), summing to 49 s.", "r²SCAN+rVV10 single point with band energies, 3 runs (6 atoms, 24 k-points, cell with vacuum): from 13 s (bands at 22 k-points) to 21 s (bands at 51 k-points) on 4 vCPUs (Intel Xeon), summing to 47 s.", "HSE06 single point with band energies, 2 runs (6 atoms): 8 s (24 k-points, bands at 2 k-points, cell with vacuum) and 9 s (64 k-points, bands at 1 k-point) on 16 vCPUs.", "Together these used 17 vCPU-minutes."]}}